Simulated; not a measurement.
{"formula": "Zr3Al4C6", "space_group": "R-3m", "property": "surface energy and work function", "of": {"face": "(0 0 0 1)", "termination": "Al, with C at 0.33 Å beneath it as cut"}, "method": {"name": "r²SCAN on a slab", "program": "dft", "known_error": "In our r²SCAN tests, work functions were 0.2 eV too low on average and up to 0.7 (37 faces of 16 crystals), and five elements' mean surface energies within 21% of measurement; compounds' are untested."}, "notes": ["The surface stress is rough: in our test on one face of a metal, it went from 0.8 to 1.9 N/m with the mesh and the thickness.", "The cut breaks 31.1 Al–Al (2.66 Å) and 20.7 Al–C (2.16 Å) bonds per nm², for the two new faces together.", "The slab is bare and stoichiometric. A learned potential (PET-OMat) chose its cut and starting positions, from which r²SCAN relaxed it. A reconstruction may have been missed, and no other thickness was tried.", "The remaining notes are on the crystal's structure and ground state.", "A measured crystal that otherwise matches it is reported with a distortion to a lower symmetry, which the calculated one lacks."], "values": {"surface_energy_J_per_m2": 1.19, "work_function_eV": 4.29, "tensile_surface_stress_averaged_over_directions_N_per_m": 2.5, "outer_atoms_move_out_from_slab_middle_A": {"Al": -0.1}}, "structure": {"cell": {"a": 3.34, "c": 49.184}, "sites": [["Zr", "3a", 0, 0, 0], ["Zr", "6c", 0, 0, 0.3885], ["Al", "6c", 0, 0, 0.148], ["Al", "6c", 0, 0, 0.2314], ["C", "6c", 0, 0, 0.0837], ["C", "6c", 0, 0, 0.192], ["C", "6c", 0, 0, 0.3055]], "relaxed_in": "r²SCAN", "starting_structure": "a measured one from the Crystallography Open Database", "slab": {"atoms": 13, "thickness_A": 16.4, "surface_cell": {"a": 3.34, "b": 3.34, "gamma": 120.0}}}, "ground_state": {"method": "r²SCAN", "program": "dft", "energy_above_hull_meV_per_atom": 33, "magnetic_order": "none"}, "notes_on_the_results": {"notes": ["The remaining notes are on the crystal's structure and ground state.", "The crystal's relaxation began in space group R3m with 13 atoms in the primitive cell, and ended within 0.03 Å of the higher symmetry of space group R-3m."]}, "run_times": {"this_property": ["The learned potential PET-OMat, first guess at the structure, which DFT may not use (13 atoms): 10 s on 4 vCPUs (AMD EPYC).", "The learned potential PET-OMat, screening and relaxations of candidate slabs, 3 runs (at most 112 atoms): from 81 s (1 face) to 2.5 min (15 faces) on 16 vCPUs, summing to 5.5 min.", "r²SCAN relaxation in a fixed cell, 3 runs (cell with vacuum): from 7 s (13 atoms, 121 k-points, 3 steps) to 5.5 min (52 atoms, 33 k-points, 8 steps) on 16 vCPUs (AMD EPYC), summing to 9.9 min.", "r²SCAN single point (13 atoms, 289 k-points, cell with vacuum): 13 s on 4 vCPUs (AMD EPYC).", "r²SCAN single point, 5 runs: from 9 s (13 atoms, 1,156 k-points) to 2.6 min (52 atoms, 68 k-points, cell with vacuum) on 16 vCPUs, summing to 6.0 min.", "Together these used 5.7 vCPU-hours.", "These runs were for 3 cuts of its faces together."]}}